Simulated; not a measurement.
{"formula": "C17H14O3S", "space_group": "P-1", "property": "band gap", "method": {"name": "HSE06, without phonons or spin–orbit coupling, but for the values that name the coupling", "program": "dft", "known_error": ""}, "notes": ["Coordinates of k are in the reciprocal axes of the conventional cell."], "values": {"band_gap_eV": 3.8, "gap_type": "indirect", "valence_top_at": "zone-boundary point k = (0.5, 0.5, 0)", "conduction_bottom_at": "zone-boundary point k = (0.5, 0, 0)", "least_direct_gap_eV": 3.86, "least_direct_gap_at": "zone-boundary point k = (0.5, 0.5, 0)", "band_gap_with_spin_orbit_eV": 3.8}, "structure": {"cell": {"a": 8.663, "b": 9.281, "c": 9.649, "alpha": 69.52, "beta": 71.73, "gamma": 82.59}, "sites": [["C", "2i", 0.0226, 0.325, 0.2102], ["C", "2i", 0.0595, 0.2816, 0.4699], ["C", "2i", 0.0719, 0.3074, 0.0658], ["C", "2i", 0.1161, 0.2643, 0.313], ["C", "2i", 0.2039, 0.8365, 0.0778], ["C", "2i", 0.2169, 0.228, 0.0238], ["C", "2i", 0.2261, 0.9094, 0.9229], ["C", "2i", 0.2522, 0.6808, 0.1296], ["C", "2i", 0.2625, 0.187, 0.2667], ["C", "2i", 0.2959, 0.8351, 0.8117], ["C", "2i", 0.3139, 0.1675, 0.1228], ["C", "2i", 0.3196, 0.6028, 0.0266], ["C", "2i", 0.3144, 0.9083, 0.6525], ["C", "2i", 0.344, 0.677, 0.8663], ["C", "2i", 0.3805, 0.8291, 0.5503], ["C", "2i", 0.4136, 0.5999, 0.7573], ["C", "2i", 0.4321, 0.6744, 0.6027], ["H", "2i", -0.0001, 0.3555, 0.9858], ["H", "2i", 0.0037, 0.1752, 0.5568], ["H", "2i", 0.0318, 0.626, 0.5264], ["H", "2i", 0.0894, 0.612, 0.7565], ["H", "2i", 0.1596, 0.3046, 0.5048], ["H", "2i", 0.1467, 0.8977, 0.1585], ["H", "2i", 0.2335, 0.6226, 0.2523], ["H", "2i", 0.2755, 0.0275, 0.6126], ["H", "2i", 0.3392, 0.1439, 0.3431], ["H", "2i", 0.3536, 0.4822, 0.0672], ["H", "2i", 0.3954, 0.8847, 0.428], ["H", "2i", 0.4274, 0.1074, 0.0876], ["H", "2i", 0.4518, 0.4804, 0.7985], ["H", "2i", 0.4862, 0.6151, 0.5194], ["O", "2i", 0.1676, 0.0602, 0.8692], ["O", "2i", 0.2137, 0.3288, 0.7363], ["O", "2i", 0.4439, 0.1575, 0.805], ["S", "2i", 0.2754, 0.2031, 0.8429]], "relaxed_in": "r²SCAN+rVV10", "starting_structure": "a measured one from the Crystallography Open Database"}, "ground_state": {"method": "r²SCAN+rVV10", "program": "dft", "energy_above_hull_meV_per_atom": 199, "band_gap_eV": 3.13, "magnetic_order": "none"}, "notes_on_the_results": {"notes": ["Spin–orbit coupling doesn't change the gap in r²SCAN on this structure, and so is taken not to change HSE06's."]}, "run_times": {"this_property": ["HSE06 single point with band energies (70 atoms, 8 k-points, bands at 4 k-points): 64 s on 32 vCPUs (Intel Xeon).", "r²SCAN single point, 2 runs (70 atoms): 6 s (18 k-points) and 18 s (64 k-points) on 16 vCPUs (AMD EPYC).", "r²SCAN single point with band energies, 3 runs (70 atoms, 18 k-points): from 38 s (bands at 76 k-points) to 48 s (bands at 45 k-points) on 16 vCPUs, summing to 2.1 min.", "r²SCAN+SOC single point with band energies (70 atoms, 18 k-points, with a search for the band edges over many further k-points): 32 s on 16 vCPUs (Intel Xeon).", "Together these used 83 vCPU-minutes.", "Of these, the runs added for a study of the band edges with spin–orbit coupling (methods run: r²SCAN, r²SCAN+SOC) used 49 vCPU-minutes.", "A calculation may also rest on runs that weren't added for it."]}}